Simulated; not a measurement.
{"formula": "Ba2FeTaO6", "space_group": "Fm-3m", "property": "electronic permittivity and Born charges", "method": {"name": "HSE06 perturbation theory, with the ions held, on the structure from r²SCAN+U (U = 2.5 eV on Fe), in its magnetic order and averaged over that order's domains", "program": "dft", "known_error": "In our tests of HSE06 on 15 magnetic insulators, beside four in which it gave no value or didn't finish, the electronic permittivity was typically 6% from the measured one, and no crystal's mean error was much over 10%, except in two compounds of Eu, whose values were 20 and 51% too high."}, "notes": ["The indices and the reflectance, at normal incidence, hold well below the gap and above the vibrations, and the polarisability is by Clausius and Mossotti's relation.", "Tensors have x along a and y in the plane of a and b, and a Born tensor is that of the atom at its site's listed position, with a row for each direction of the field.", "The structure's stability wasn't tested in HSE06.", "The values leave out spin–orbit coupling.", "The remaining notes are on the crystal's structure and ground state.", "In our tests on oxides, the gap in r²SCAN with a U missed measured ones by 0.5 eV on average, and was about as often too wide as too narrow.", "r²SCAN+U can choose the wrong magnetic order, or give one to a crystal that really has none."], "structure": {"cell": {"a": 8.119}, "sites": [["Ba", "8c", 0.25, 0.25, 0.25], ["Fe", "4a", 0, 0, 0], ["Ta", "4b", 0.5, 0.5, 0.5], ["O", "24e", 0.2538, 0, 0]], "relaxed_in": "r²SCAN+U (U = 2.5 eV on Fe)", "starting_structure": "a calculated one from the Materials Project"}, "values": {"electronic_permittivity": 4.83, "refractive_index": 2.2, "principal_refractive_indices": [2.199, 2.199, 2.199], "birefringence": 0.0, "reflectance_below_the_gap": 0.14, "electronic_polarisability_Å3_per_formula_unit": 17.9, "electronic_permittivity_tensor": [[4.83, 0, 0], [0, 4.83, 0], [0, 0, 4.83]], "born_charges_e": [{"site": "Ba", "mean": 2.75}, {"site": "Fe", "mean": 4.77}, {"site": "Ta", "mean": 7.3}, {"site": "O", "mean": -2.93, "tensor": [[-4.77, 0, 0], [0, -2.01, 0], [0, 0, -2.01]]}]}, "ground_state": {"method": "r²SCAN+U", "program": "dft", "energy_above_hull_meV_per_atom": 0, "magnetic_order": "antiferromagnetic"}, "run_times": {"this_property": ["HSE06 single point (20 atoms, 25 k-points, spin-polarised): 24 s on 16 vCPUs (AMD EPYC).", "HSE06 DFPT permittivity and Born charges with their ground state (20 atoms, 25 k-points, further k-points of its own for the field's response, spin-polarised): 3.4 min on 32 vCPUs (AMD EPYC).", "Together these used 1.9 vCPU-hours."]}}